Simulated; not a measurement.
{"formula": "MnIrSb", "space_group": "F-43m", "property": "surface energy and work function", "of": {"face": "(1 1 1)", "terminations": ["Sb, with Ir at 0.88 Å beneath it as cut", "Mn, with Ir at 0.88 Å beneath it as cut"]}, "method": {"name": "r²SCAN on a slab", "program": "dft", "known_error": "In our r²SCAN tests on four faces of Fe and Ni, work functions were 0.25 to 1.0 eV too low, and Fe's mean surface energy matched measurement; other magnets' are untested."}, "notes": ["The slab was started in the crystal's magnetic order, and no other was tried at the face.", "The surface stress is rough: in our test on one face of a metal, it went from 0.8 to 1.9 N/m with the mesh and the thickness.", "The moments are sizes, for each element's outermost atoms, however deep those lie. Each is within a sphere whose radius is about 0.4 of its atom's shortest bond, so a change in that bond at the face changes the value by that alone.", "The cut breaks 18.5 Mn–Sb (3.06 Å), 6.2 Ir–Sb (2.65 Å) and 6.2 Mn–Ir (2.65 Å) bonds per nm², for the two new faces together.", "The slab's two sides differ, so its energy and stress are their means, and any pair of numbers is in the order of the terminations.", "The slab is bare and stoichiometric. A learned potential (PET-OMat) chose its cut and starting positions, from which r²SCAN relaxed it, with its middle held. A reconstruction may have been missed, and no other thickness was tried.", "The values leave out spin–orbit coupling.", "The remaining notes are on the crystal's structure and ground state.", "r²SCAN can give a metal moments that are too large, or that the real one lacks, and can choose the wrong order.", "r²SCAN's large moments on Mn made several metals' volumes over 5% too large in our tests."], "caution": "The crystal's structure or ground state is in some doubt; see the notes after the results.", "values": {"mean_surface_energy_J_per_m2": 1.13, "work_function_eV": [4.6, 3.76], "mean_tensile_surface_stress_averaged_over_directions_N_per_m": -0.3, "outer_atoms_move_out_from_slab_middle_A": [{"Sb": -0.09}, {"Mn": -0.15}], "moment_within_spheres_of_topmost_atoms_μB": [{"Mn": 3.83}, {"Mn": 4.06}], "their_moment_within_spheres_in_the_crystal_μB": [{"Mn": 3.8}, {"Mn": 3.8}]}, "structure": {"cell": {"a": 6.114}, "sites": [["Mn", "4a", 0, 0, 0], ["Ir", "4c", 0.25, 0.25, 0.25], ["Sb", "4b", 0.5, 0.5, 0.5]], "relaxed_in": "r²SCAN", "starting_structure": "a calculated one from the Materials Project", "slab": {"atoms": 12, "thickness_A": 14.1, "surface_cell": {"a": 4.32, "b": 4.32, "gamma": 120.0}}}, "ground_state": {"method": "r²SCAN", "program": "dft", "energy_above_hull_meV_per_atom": 38, "magnetic_order": "ferromagnetic", "kind_of_order_is_decided_in_this_method": false}, "notes_on_the_results": {"notes": ["The remaining notes are on the crystal's structure and ground state.", "The magnetic order is undecided, since the lowest states are too close to rank with confidence.", "A non-collinear magnetic order, of which none was calculated, is likely to be lower."]}, "run_times": {"this_property": ["The learned potential PET-OMat, first guess at the structure, which DFT may not use (3 atoms): 8 s on 4 vCPUs (AMD EPYC).", "The learned potential PET-OMat, screening and relaxations of candidate slabs, 3 runs (at most 96 atoms): from 26 s (1 face) to 87 s (7 faces) on 16 vCPUs (AMD EPYC), summing to 2.5 min.", "r²SCAN relaxation in a fixed cell, 5 runs (spin-polarised, cell with vacuum): from 19 s (12 atoms, 81 k-points, 5 steps) to 1.9 min (24 atoms, 45 k-points, 6 steps) on 16 vCPUs (AMD EPYC), summing to 4.3 min.", "r²SCAN single point, 7 runs (spin-polarised): from 20 s (12 atoms, 169 k-points, cell with vacuum) to 1.9 min (6 atoms, 2,002 k-points) on 16 vCPUs (AMD EPYC), summing to 6.4 min.", "r²SCAN single point, 3 runs (3 atoms, spin-polarised): from 99 s (3,211 k-points) to 3.1 min (3,510 k-points) on 4 vCPUs (AMD EPYC), summing to 6.6 min.", "Together these used 4.0 vCPU-hours.", "These runs were for 5 cuts of its faces together."]}}